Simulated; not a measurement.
{"formula": "HfO2", "space_group": "P2_1/c", "property": "an insulator's gap by GW with its levels iterated, and r²SCAN's screening held", "method": {"name": "evGW₀, starting from the crystal as relaxed in r²SCAN", "program": "VASP 6.6.1; our DFT code", "as_run": ["evGW₀, by VASP on top of our DFT code's G₀W₀, on the structure that r²SCAN relaxed in our DFT code, without spin–orbit coupling or phonons. The levels in G are iterated, while the orbitals and the screening stay r²SCAN's."], "by_quantity": ["band gap, least direct gap: evGW₀"], "in_general": "The quasiparticle levels are put back into the Green's function until they reproduce themselves, while the orbitals and the screening stay r²SCAN's. That suits s and p semiconductors, and fails where r²SCAN's bands are poor. Spin–orbit coupling and phonons are left out. On nine simple solids it missed measured gaps, with phonons' effect removed, by 0.1 eV on average and 0.4 at worst. Our DFT code calculates the first step and VASP the further cycles. Our own scripts extrapolate the first step in plane waves and k-points, add the cycles' change, and interpolate onto denser bands."}, "notes": ["evGW₀, by VASP on top of our DFT code's G₀W₀, on the structure that r²SCAN relaxed in our DFT code, without spin–orbit coupling or phonons. The levels in G are iterated, while the orbitals and the screening stay r²SCAN's."], "structure": {"cell": {"a": 5.114, "b": 5.181, "c": 5.296, "beta": 99.49}, "sites": [["Hf", "4e", 0.2238, 0.0419, 0.2919], ["O", "4e", 0.0521, 0.7424, 0.5214], ["O", "4e", 0.4302, 0.1665, 0.6558]], "relaxed_in": "r²SCAN", "starting_structure": "a measured one from the Crystallography Open Database"}, "values": {"band_gap_by_evGW₀_in_eV": 6.43, "least_direct_gap_by_evGW₀_in_eV": 6.52}, "notes_on_the_results": {"notes": ["Band gap by evGW₀: 6.43 eV, indirect, from Γ to the zone-boundary point k = (0.5, 0, 0). The least direct gap is 6.52 eV, at the zone-boundary point k = (0.5, 0, 0). Other k-points, in another valley or along a flat band, lie so near an edge in energy that whether the gap is direct is too close to tell. Here k is in the reciprocal axes of the conventional cell.", "Between the two edge states r²SCAN gives a gap of 4.59 eV, one step of GW from it gives 6.19 and evGW₀ gives 6.43.", "One step keeps only the share Z of the correction, 0.78 at the top and 0.83 at the bottom, and iterating the levels restores part of the rest.", "Convergence: the first step is our DFT code's, extrapolated in its k-mesh and basis, with a remainder that is fitted to higher cutoffs in small cells. What the cycles add to it is VASP's, on 16 k-points with the screening cut off at 100 eV. The numerical error is about ±0.11 eV, its largest part from the first step's extrapolations."], "on_the_method": {"caveats": ["The numerical error is about ±0.11 eV, its largest part from the first step's extrapolations."], "uncertainty_of_the_calculation": {"band gap": "0.11 eV"}}}, "run_times": {"this_calculation": ["Our DFT code, G₀W₀@r²SCAN quasiparticle energies with their ground state, 5 runs (12 atoms): from 44 s (4 k-points, 390 bands, 100 eV screening cutoff) to 15 min (4 k-points, 1,394 bands, 260 eV screening cutoff) on 4 vCPUs (Intel Xeon), summing to 28 min.", "Our DFT code, G₀W₀@r²SCAN quasiparticle energies with their ground state (12 atoms, 54 k-points, 390 bands, 100 eV screening cutoff): 10 min on 16 vCPUs (Intel Xeon).", "Our DFT code, r²SCAN single point with band energies, 2 runs (12 atoms, 72 k-points): 9 s (bands at 2 k-points) and 11 s (bands at 18 k-points) on 4 vCPUs (Intel Xeon)."]}}